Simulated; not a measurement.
{"formula": "BaAu", "space_group": "Pnma", "property": "shifts of the vibrations at Γ with pressure", "method": {"name": "harmonic modes at Γ, from force constants by perturbation theory in r²SCAN, in cells with 2% less and more volume, with the shape and atoms relaxed", "program": "The DFT code, with our own scripts for the modes and their slopes", "known_error": "In our only test on a metal, Sb, the slope was nearly twice the measured one, while in 14 insulators without moments, half of 62 measured slopes, all under 10 cm⁻¹ per GPa, were met within 0.4."}, "notes": ["A Grüneisen parameter is −d ln ν/d ln V, and a slope is that times the frequency over the bulk modulus, both at zero pressure and 0 K.", "Under 50 cm⁻¹ neither a Grüneisen parameter nor a slope counts as a value, since a small error in the forces can change them much.", "In our tests, two codes' Grüneisen parameters differed by up to 0.15 for lines above 170 cm⁻¹, and mostly by up to 0.4 for those from 90 to 150, and none under 90 was compared. For a line near 90 cm⁻¹ that pressure softens fast, they were −5.9 and −4.4.", "In our tests on 20 non-magnetic metals in r²SCAN, 1.5 times the k-points along each axis changed the highest line's Grüneisen parameter by 3% or less in 18, and by 10 and 14% in the other two.", "The k-points can move a metal's low modes far: in our tests a denser mesh raised one by half in one metal, and made a large imaginary one real in another.", "The values leave out spin–orbit coupling."], "caution": "Some of these results are doubtful; see the notes after them.", "values": {"highest_mode_slope_cm-1_per_GPa": 4.7, "highest_mode_gruneisen_parameter": 1.6, "least_gruneisen_parameter_of_modes_from_50_cm-1": 1.0, "modes": [{"frequency_cm-1": 39, "symmetry": "Ag", "allowed_in": "Raman", "gruneisen_parameter": null, "slope_cm-1_per_GPa": null, "kinetic_energy_and_motion": "Au 59%, Ba 41%"}, {"frequency_cm-1": 41, "symmetry": "B1g", "allowed_in": "Raman", "gruneisen_parameter": null, "slope_cm-1_per_GPa": null, "kinetic_energy_and_motion": "Au 80%, Ba 20%"}, {"frequency_cm-1": 42, "symmetry": "B3u", "allowed_in": "infrared", "gruneisen_parameter": null, "slope_cm-1_per_GPa": null, "kinetic_energy_and_motion": "Au 92%"}, {"frequency_cm-1": 46, "symmetry": "B2g", "allowed_in": "Raman", "gruneisen_parameter": null, "slope_cm-1_per_GPa": null, "kinetic_energy_and_motion": "Au 91%"}, {"frequency_cm-1": 48, "symmetry": "Au", "allowed_in": "neither Raman nor infrared", "gruneisen_parameter": null, "slope_cm-1_per_GPa": null, "kinetic_energy_and_motion": "Au 99%"}, {"frequency_cm-1": 53, "symmetry": "B3g", "allowed_in": "Raman", "gruneisen_parameter": 3.2, "slope_cm-1_per_GPa": 5.0, "kinetic_energy_and_motion": "Au 100%"}, {"frequency_cm-1": 55, "symmetry": "Ag", "allowed_in": "Raman", "gruneisen_parameter": 1.9, "slope_cm-1_per_GPa": 3.1, "kinetic_energy_and_motion": "Au 97%"}, {"frequency_cm-1": 58, "symmetry": "B1u", "allowed_in": "infrared", "gruneisen_parameter": 1.4, "slope_cm-1_per_GPa": 2.4, "kinetic_energy_and_motion": "Au 86%"}, {"frequency_cm-1": 59, "symmetry": "B3g", "allowed_in": "Raman", "gruneisen_parameter": 1.6, "slope_cm-1_per_GPa": 2.7, "kinetic_energy_and_motion": "Ba 100%"}, {"frequency_cm-1": 61, "symmetry": "B2g", "allowed_in": "Raman", "gruneisen_parameter": 1.4, "slope_cm-1_per_GPa": 2.6, "kinetic_energy_and_motion": "Au 98%"}, {"frequency_cm-1": 69, "symmetry": "Ag", "allowed_in": "Raman", "gruneisen_parameter": 2.9, "slope_cm-1_per_GPa": 6.0, "kinetic_energy_and_motion": "Ba 66%, Au 34%"}, {"frequency_cm-1": 71, "symmetry": "B1u", "allowed_in": "infrared", "gruneisen_parameter": 2.1, "slope_cm-1_per_GPa": 4.3, "kinetic_energy_and_motion": "Ba 57%, Au 43%"}, {"frequency_cm-1": 73, "symmetry": "Au", "allowed_in": "neither Raman nor infrared", "gruneisen_parameter": 1.0, "slope_cm-1_per_GPa": 2.2, "kinetic_energy_and_motion": "Ba 99%"}, {"frequency_cm-1": 74, "symmetry": "Ag", "allowed_in": "Raman", "gruneisen_parameter": 2.0, "slope_cm-1_per_GPa": 4.4, "kinetic_energy_and_motion": "Ba 91%"}, {"frequency_cm-1": 76, "symmetry": "B3u", "allowed_in": "infrared", "gruneisen_parameter": 2.1, "slope_cm-1_per_GPa": 4.8, "kinetic_energy_and_motion": "Ba 60%, Au 40%"}, {"frequency_cm-1": 76, "symmetry": "B2u", "allowed_in": "infrared", "gruneisen_parameter": 1.6, "slope_cm-1_per_GPa": 3.7, "kinetic_energy_and_motion": "Ba 59%, Au 41%"}, {"frequency_cm-1": 82, "symmetry": "B1u", "allowed_in": "infrared", "gruneisen_parameter": 2.1, "slope_cm-1_per_GPa": 5.0, "kinetic_energy_and_motion": "Ba 88%"}, {"frequency_cm-1": 89, "symmetry": "B1g", "allowed_in": "Raman", "gruneisen_parameter": 1.9, "slope_cm-1_per_GPa": 4.9, "kinetic_energy_and_motion": "Ba 80%, Au 20%"}, {"frequency_cm-1": 95, "symmetry": "B2g", "allowed_in": "Raman", "gruneisen_parameter": 1.5, "slope_cm-1_per_GPa": 4.2, "kinetic_energy_and_motion": "Ba 93%"}, {"frequency_cm-1": 97, "symmetry": "B3u", "allowed_in": "infrared", "gruneisen_parameter": 1.9, "slope_cm-1_per_GPa": 5.3, "kinetic_energy_and_motion": "Ba 91%"}, {"frequency_cm-1": 100, "symmetry": "B2g", "allowed_in": "Raman", "gruneisen_parameter": 1.6, "slope_cm-1_per_GPa": 4.7, "kinetic_energy_and_motion": "Ba 96%"}], "bulk_modulus_GPa": 34, "percent_change_of_axes_for_1_percent_of_volume": {"a": 0.42, "b": 0.13, "c": 0.45}}, "structure": {"cell": {"a": 8.364, "b": 5.002, "c": 6.403}, "sites": [["Ba", "4c", 0.1857, 0.25, 0.14], ["Au", "4c", 0.0381, 0.25, 0.6378]], "relaxed_in": "r²SCAN", "starting_structure": "a measured one from the Crystallography Open Database"}, "ground_state": {"method": "r²SCAN", "program": "dft", "energy_above_hull_meV_per_atom": 0, "magnetic_order": "none"}, "notes_on_the_results": {"notes": ["If it's really a metal, free electrons largely hide the infrared lines.", "A separate calculation of its harmonic spectrum, by frozen waves, found no imaginary mode at its own wavevectors."]}, "run_times": {"this_property": ["r²SCAN relaxation in a fixed cell, 6 runs (8 atoms, 336 k-points): from 10 s (1 step) to 16 s (3 steps) on 16 vCPUs (AMD EPYC), summing to 80 s.", "r²SCAN DFPT Γ-point phonons with their ground state, 3 runs (8 atoms, 336 k-points): 6.9 to 7.9 min each on 16 vCPUs (AMD EPYC), summing to 22 min.", "Together these used 6.2 vCPU-hours."]}}